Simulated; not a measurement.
{"material": "amorphous B₀.₈Sc₀.₂O₁.₅ on Ge", "family": "amorphous insulators on silicon, germanium and other cubic channels", "design": {"channel": "Ge", "host": "B", "guest": "Sc", "share": 0.2, "nitrogen": 0}, "what": "one cell of amorphous B₀.₈Sc₀.₂O₁.₅", "formula": "Sc10B40O75", "method": "Quenched from the melt with the learned potential PET-MAD, which also gave the vibrations, and relaxed with its cell in r²SCAN (our DFT code). The gap with vibrations is from one snapshot, so its difference from the gap at rest is noisy. A gap is at Γ. It passes over one filled level for every 20 anions, and up to as many empty ones that are spread over fewer than ten atoms. The optical permittivity is from r²SCAN in VASP.", "check_against_measurements": {"summary": "This method failed its check, against internal photoemission from one group on 12 channels and photoemission from seven groups on silicon. Between channels, a change in the insulator's conduction edge over the channel's valence edge was 0.68 eV off (root mean square), where 0.5 was allowed and predicting no change gives 0.70. A change of insulator was 0.69 eV off for electrons, against 0.64, and 0.87 for holes, against 0.92. Without silica, both were about twice as far off as predicting no change. Against internal photoemission, the conduction edges of insulators other than silica lay 0.5 eV too low on silicon, on average, and 0.5 eV too high on germanium. Barriers for holes were 0.7 eV too high on average, and Al₂O₃'s and HfO₂'s on silicon 0.9 to 2.3 eV too high. Nine of the alloy channels weren't compared, SiGe among them. The channel's gap, which the barrier for electrons subtracts, is unchecked, as are the density, the permittivity and the bonds.", "properties": {}}, "caveats": ["By our own rule, a cell is partly crystallised if its cations' strongest Bragg peak is over half a perfect crystal's. Glassy ones have 0.15 to 0.4 of it, and some lie between.", "The hybrid's gaps of these glasses can miss those of real films by about 2 eV either way. Silica's is 9.9 eV against a measured 8.9 (Afanas'ev and Stesmans, 2000)."], "quench_ps": 14.4, "partly_crystallised": false, "density_g_cm3": 2.106, "optical_permittivity_zz": 2.439, "gap_ev": {"r2scan": 5.237, "hse06": 6.729, "dielectric_dependent_pbe0": 9.348, "dielectric_dependent_pbe0_with_vibrations": 9.005}, "cations": {"B": {"anions_around": 3.0, "median_bond_angstrom": 1.37}, "Sc": {"anions_around": 5.7, "median_bond_angstrom": 2.131}}, "largest_force_left_ev_angstrom": 0.047, "structure_from_learned_potential": {"lattice_angstrom": [[11.788, 0.0, 0.0], [0.0, 11.788, 0.0], [0.0, 0.0, 11.788]], "sites_fractional": [["O", 0.1348, 0.1799, 0.4535], ["O", 0.7963, 0.836, 0.6264], ["O", 0.9786, 0.7069, 0.2284], ["O", 0.2321, 0.5901, 0.2645], ["B", 0.5864, 0.8354, 0.9077], ["Sc", 0.7583, 0.8319, 0.4659], ["B", 0.4918, 0.8447, 0.7209], ["B", 0.8898, 0.7391, 0.3046], ["O", 0.4739, 0.6012, 0.3028], ["O", 0.027, 0.5722, 0.675], ["B", 0.6024, 0.6578, 0.0277], ["Sc", 0.3, 0.9362, 0.3694], ["Sc", 0.3587, 0.7121, 0.2064], ["O", 0.9473, 0.2035, 0.9754], ["O", 0.2997, 0.3558, 0.2711], ["O", 0.1995, 0.0539, 0.3103], ["O", 0.6803, 0.4798, 0.5798], ["B", 0.3997, 0.9716, 0.1321], ["B", 0.1436, 0.1809, 0.078], ["B", 0.9959, 0.1819, 0.8735], ["O", 0.2001, 0.5144, 0.035], ["B", 0.4093, 0.3736, 0.2858], ["B", 0.5625, 0.5847, 0.2262], ["B", 0.762, 0.5696, 0.2896], ["O", 0.6598, 0.5783, 0.9744], ["B", 0.193, 0.6662, 0.3428], ["B", 0.6509, 0.3182, 0.8134], ["B", 0.4526, 0.5328, 0.3998], ["O", 0.3774, 0.887, 0.208], ["O", 0.5027, 0.7693, 0.6353], ["O", 0.2159, 0.7761, 0.6465], ["O", 0.8399, 0.4207, 0.0462], ["O", 0.176, 0.282, 0.0861], ["B", 0.1324, 0.1415, 0.347], ["O", 0.1046, 0.6455, 0.4153], ["Sc", 0.1832, 0.6239, 0.7015], ["O", 0.0138, 0.4695, 0.1371], ["O", 0.4691, 0.8636, 0.4586], ["B", 0.3296, 0.3889, 0.8481], ["Sc", 0.9492, 0.0273, 0.0279], ["O", 0.4489, 0.4196, 0.3887], ["O", 0.4642, 0.0313, 0.3653], ["O", 0.9079, 0.3, 0.1851], ["B", 0.0316, 0.7285, 0.4562], ["B", 0.8429, 0.8296, 0.7285], ["B", 0.8455, 0.7727, 0.9245], ["B", 0.7958, 0.4798, 0.5978], ["O", 0.7831, 0.6819, 0.2839], ["B", 0.9024, 0.9348, 0.2176], ["O", 0.2112, 0.1934, 0.7024], ["O", 0.806, 0.7547, 0.8144], ["O", 0.4562, 0.0682, 0.166], ["O", 0.052, 0.2591, 0.811], ["O", 0.4666, 0.9581, 0.7065], ["O", 0.6486, 0.9587, 0.4274], ["O", 0.3407, 0.4976, 0.89], ["O", 0.9322, 0.8961, 0.766], ["O", 0.5515, 0.1945, 0.2876], ["B", 0.7426, 0.9653, 0.951], ["O", 0.9999, 0.0444, 0.6443], ["B", 0.1732, 0.8431, 0.5671], ["B", 0.6006, 0.4629, 0.6626], ["B", 0.9481, 0.5304, 0.7421], ["O", 0.9185, 0.7229, 0.4258], ["O", 0.0543, 0.1935, 0.2707], ["O", 0.3727, 0.9692, 0.0193], ["O", 0.1025, 0.7328, 0.076], ["B", 0.205, 0.7782, 0.0308], ["O", 0.8358, 0.5056, 0.705], ["O", 0.7734, 0.0705, 0.9799], ["O", 0.5353, 0.6382, 0.1272], ["O", 0.7365, 0.3146, 0.8889], ["O", 0.2989, 0.5282, 0.636], ["O", 0.1182, 0.0788, 0.0568], ["B", 0.5659, 0.2741, 0.1991], ["O", 0.6247, 0.7347, 0.4788], ["O", 0.6394, 0.4267, 0.7688], ["O", 0.8978, 0.6922, 0.9842], ["B", 0.4029, 0.5302, 0.5953], ["B", 0.9716, 0.2725, 0.2822], ["O", 0.8737, 0.0379, 0.1844], ["O", 0.5111, 0.8017, 0.8279], ["B", 0.2431, 0.5447, 0.9329], ["O", 0.6424, 0.9373, 0.9002], ["O", 0.9877, 0.0648, 0.8464], ["O", 0.9911, 0.8881, 0.1451], ["O", 0.6479, 0.2635, 0.1236], ["Sc", 0.7842, 0.239, 0.039], ["B", 0.4938, 0.0988, 0.2716], ["B", 0.4716, 0.2255, 0.8073], ["O", 0.3102, 0.9607, 0.8308], ["B", 0.0212, 0.7763, 0.1494], ["B", 0.973, 0.0026, 0.7443], ["B", 0.4005, 0.017, 0.7819], ["B", 0.1653, 0.2652, 0.7755], ["O", 0.1974, 0.8743, 0.9687], ["O", 0.8278, 0.8827, 0.973], ["O", 0.9518, 0.3323, 0.3797], ["Sc", 0.1474, 0.0924, 0.5884], ["B", 0.921, 0.4025, 0.1255], ["O", 0.8695, 0.4491, 0.5161], ["O", 0.6578, 0.5299, 0.2559], ["B", 0.2937, 0.9356, 0.9417], ["O", 0.4292, 0.5893, 0.4954], ["O", 0.2249, 0.9432, 0.5309], ["O", 0.0679, 0.8188, 0.5163], ["O", 0.9525, 0.5105, 0.8576], ["O", 0.4889, 0.4736, 0.6503], ["B", 0.8837, 0.424, 0.4039], ["Sc", 0.7774, 0.4885, 0.8978], ["O", 0.302, 0.7247, 0.054], ["O", 0.6026, 0.7712, 0.0022], ["O", 0.4249, 0.3249, 0.8421], ["B", 0.5377, 0.9525, 0.4186], ["O", 0.1728, 0.6171, 0.8742], ["O", 0.4882, 0.3608, 0.1994], ["B", 0.5324, 0.7821, 0.5231], ["Sc", 0.1857, 0.4319, 0.1786], ["Sc", 0.0316, 0.5813, 0.9936], ["O", 0.4122, 0.1283, 0.8048], ["O", 0.2218, 0.3561, 0.8226], ["O", 0.586, 0.2274, 0.7838], ["O", 0.84, 0.4889, 0.3195], ["O", 0.2504, 0.7693, 0.34], ["O", 0.8613, 0.8646, 0.3002]]}, "structure_after_r2scan": {"lattice_angstrom": [[11.718, 0.434, 0.072], [0.434, 11.63, 0.032], [0.072, 0.032, 12.06]], "sites_fractional": [["O", 0.1485, 0.1756, 0.4468], ["O", 0.8149, 0.8607, 0.625], ["O", 0.966, 0.716, 0.214], ["O", 0.2312, 0.581, 0.2504], ["B", 0.5847, 0.8401, 0.9178], ["Sc", 0.7633, 0.8476, 0.4735], ["B", 0.4955, 0.8474, 0.7307], ["B", 0.8778, 0.7619, 0.2876], ["O", 0.4791, 0.6013, 0.3068], ["O", 0.0224, 0.5633, 0.6827], ["B", 0.5999, 0.6589, 0.0307], ["Sc", 0.3005, 0.9165, 0.3709], ["Sc", 0.3577, 0.698, 0.1954], ["O", 0.9521, 0.2049, 0.9706], ["O", 0.3045, 0.3454, 0.263], ["O", 0.1951, 0.0344, 0.3081], ["O", 0.6766, 0.474, 0.5876], ["B", 0.3879, 0.9591, 0.1328], ["B", 0.1427, 0.1681, 0.0808], ["B", 0.0156, 0.1912, 0.8767], ["O", 0.2011, 0.4992, 0.0258], ["B", 0.4056, 0.3778, 0.2911], ["B", 0.5696, 0.5843, 0.2311], ["B", 0.7691, 0.5881, 0.2933], ["O", 0.654, 0.5798, 0.9679], ["B", 0.1927, 0.6576, 0.3304], ["B", 0.6518, 0.2991, 0.8268], ["B", 0.4544, 0.5373, 0.4039], ["O", 0.3764, 0.8709, 0.2061], ["O", 0.5089, 0.7727, 0.6453], ["O", 0.1735, 0.7855, 0.659], ["O", 0.8369, 0.4173, 0.0483], ["O", 0.1726, 0.2675, 0.0972], ["B", 0.1323, 0.1294, 0.3469], ["O", 0.0967, 0.6468, 0.3944], ["Sc", 0.172, 0.6253, 0.7054], ["O", 0.0111, 0.4643, 0.1323], ["O", 0.4726, 0.8619, 0.4675], ["B", 0.3439, 0.3935, 0.8472], ["Sc", 0.957, 0.02, 0.9988], ["O", 0.4223, 0.4297, 0.3934], ["O", 0.4496, 0.021, 0.3589], ["O", 0.9058, 0.3033, 0.1923], ["B", 0.0291, 0.7397, 0.4349], ["B", 0.8561, 0.8493, 0.7268], ["B", 0.85, 0.7735, 0.9154], ["B", 0.7922, 0.4781, 0.6029], ["O", 0.774, 0.7031, 0.2789], ["B", 0.8938, 0.9532, 0.1931], ["O", 0.2181, 0.1925, 0.6988], ["O", 0.825, 0.7658, 0.8037], ["O", 0.4349, 0.059, 0.1647], ["O", 0.081, 0.271, 0.834], ["O", 0.4614, 0.9625, 0.7182], ["O", 0.6396, 0.9684, 0.4321], ["O", 0.3445, 0.5054, 0.884], ["O", 0.9341, 0.92, 0.7718], ["O", 0.5306, 0.1824, 0.2817], ["B", 0.7416, 0.9697, 0.9442], ["O", 0.0135, 0.0502, 0.6396], ["B", 0.1591, 0.8444, 0.565], ["B", 0.5996, 0.4492, 0.6687], ["B", 0.9417, 0.5228, 0.746], ["O", 0.9146, 0.7514, 0.4067], ["O", 0.0456, 0.1799, 0.2776], ["O", 0.3597, 0.9555, 0.0233], ["O", 0.0976, 0.7266, 0.0688], ["B", 0.1983, 0.7691, 0.0233], ["O", 0.8306, 0.5015, 0.7078], ["O", 0.7777, 0.0748, 0.9571], ["O", 0.5375, 0.6324, 0.1307], ["O", 0.727, 0.3048, 0.9092], ["O", 0.3017, 0.553, 0.6251], ["O", 0.1183, 0.0686, 0.0531], ["B", 0.5635, 0.268, 0.2077], ["O", 0.644, 0.7427, 0.4983], ["O", 0.644, 0.4009, 0.7659], ["O", 0.8954, 0.6873, 0.9769], ["B", 0.4106, 0.5377, 0.5971], ["B", 0.9685, 0.2715, 0.2873], ["O", 0.8679, 0.0585, 0.1511], ["O", 0.5189, 0.8036, 0.835], ["B", 0.2415, 0.5443, 0.9302], ["O", 0.6367, 0.942, 0.9093], ["O", 0.0147, 0.0769, 0.8371], ["O", 0.9882, 0.8959, 0.13], ["O", 0.6519, 0.2502, 0.1394], ["Sc", 0.791, 0.2243, 0.0558], ["B", 0.4735, 0.0893, 0.2659], ["B", 0.479, 0.2151, 0.8301], ["O", 0.3023, 0.9654, 0.8385], ["B", 0.0144, 0.7793, 0.1372], ["B", 0.9871, 0.0163, 0.7403], ["B", 0.3943, 0.0201, 0.7971], ["B", 0.1845, 0.2698, 0.7749], ["O", 0.1882, 0.8685, 0.9631], ["O", 0.8275, 0.8816, 0.9673], ["O", 0.9507, 0.3345, 0.3819], ["Sc", 0.1615, 0.095, 0.5845], ["B", 0.9188, 0.4005, 0.1254], ["O", 0.8672, 0.4534, 0.5196], ["O", 0.672, 0.5377, 0.2622], ["B", 0.2831, 0.9311, 0.9445], ["O", 0.4537, 0.5912, 0.5017], ["O", 0.2261, 0.9323, 0.5305], ["O", 0.0689, 0.8244, 0.4948], ["O", 0.9457, 0.4975, 0.858], ["O", 0.4856, 0.4688, 0.6614], ["B", 0.8875, 0.4347, 0.4094], ["Sc", 0.772, 0.4732, 0.9006], ["O", 0.2985, 0.7122, 0.0463], ["O", 0.5958, 0.7758, 0.0127], ["O", 0.4387, 0.3224, 0.865], ["B", 0.5307, 0.9525, 0.4212], ["O", 0.1621, 0.6171, 0.8759], ["O", 0.4998, 0.3715, 0.2187], ["B", 0.5426, 0.7854, 0.5363], ["Sc", 0.1862, 0.4244, 0.1719], ["Sc", 0.0266, 0.5695, 0.9875], ["O", 0.4092, 0.1279, 0.8318], ["O", 0.245, 0.3633, 0.8016], ["O", 0.5926, 0.2048, 0.8029], ["O", 0.8564, 0.5156, 0.3319], ["O", 0.2566, 0.7525, 0.3368], ["O", 0.8473, 0.8888, 0.2741]]}, "run_times": ["r²SCAN and HSE06 on the channel's crystal in our DFT code (8 atoms): 44 s on 16 vCPUs (Intel Xeon).", "melt, quench and vibrations of the glass with PET-MAD, 6 runs (125 atoms): 2,431 to 2,560 s each on 4 vCPUs (AMD EPYC).", "r²SCAN relaxation of the glass in our DFT code, 6 runs (125 atoms): 290 to 943 s each on 16 vCPUs (AMD EPYC).", "levels of the glass in our DFT code, once with HSE06 and twice with dielectric-dependent PBE0, 6 runs (125 atoms): 259 to 428 s each on 16 vCPUs (AMD EPYC, Intel Xeon).", "melt and quench of the insulator on the channel with PET-MAD, 10 runs (254 atoms): 659 to 2,481 s each on 16 vCPUs (AMD EPYC, Intel Xeon).", "r²SCAN relaxation of the stack in our DFT code, 10 runs (254 atoms): 330 to 753 s each on 16 vCPUs (AMD EPYC, Intel Xeon)."]}